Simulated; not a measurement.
{"formula": "C2H5NO", "space_group": "R3c", "property": "relaxed structure and formation energy", "method": {"name": "r²SCAN+rVV10", "program": "dft", "known_error": "On molecular and organic crystals with hydrogen in our tests, none with a Hubbard U, it put 14 formation energies 0.1 eV per atom below their measured enthalpies, and made volumes 5% too small, on average. Its competing phases and elements may have used any of our builds. Put on one zero, their energies agreed within 0.13 meV per atom in nine of ten, but about one magnetic run in fifty ended in another state."}, "notes": ["The hull is built from a list of measured and predicted phases of these elements, in the same method. Most of those were relaxed by a learned potential and then loosely by DFT, which in a few left the potential's cell as it was.", "The formation energy leaves out zero-point energy, which matters with so much hydrogen, and in our tests those of compounds rich in N–H bonds lay 0.06 to 0.19 eV per atom below their measured enthalpies.", "The cohesive energy is relative to free atoms, and not to free molecules.", "An organic compound can lie far above the hull and still keep, since its bonds change only over high barriers.", "The groups are judged by their atoms' distances, and leave out bonds to metals.", "A label such as C1 counts that element's sites, in the structure's order.", "The formation energy is relative to graphite, H₂ molecules, O₂ molecules and N₂ molecules.", "In a crystal of molecules, the gap in r²SCAN+rVV10 was typically 35 to 45% narrower than by G₀W₀ in our tests."], "values": {"formation_energy_eV_per_atom": -0.464, "energy_above_hull_meV_per_atom": 61, "cohesive_energy_eV_per_atom": 4.32, "band_gap_eV": 5.33, "gap_is_direct": true, "least_direct_gap_eV": 5.33, "density_g_per_cm3": 1.26, "volume_Å3_per_atom": 8.66, "magnetic_order": "none", "covalent_groups_of_non_metals_per_formula_unit": {"C2H5NO": 1}, "dimensions_of_bonding": 0, "is_polar": true, "nearest_neighbours_Å": {"H–N": 1.02, "C–H": 1.09, "C–O": 1.25}, "neighbours": {"C1": "1 O at 1.25 Å, 1 N at 1.33 Å (O–C–N 122°) and 1 C at 1.50 Å", "C2": "3 H at 1.09 Å and 1 C at 1.50 Å", "H1 and H3": "1 N at 1.02 Å, facing 1 O at 1.84 Å (N–H···O 168 to 170°)", "H2, H4 and H5": "1 C at 1.09 Å", "O": "1 C at 1.25 Å", "N": "2 H at 1.02 Å (119° apart) and 1 C at 1.33 Å"}, "lowest_mixture_of_other_formulas": [{"formula": "NH3·H2O", "space_group": "Pbca", "share_of_atoms": 0.778, "formation_energy_eV_per_atom": -0.675}, {"formula": "C", "share_of_atoms": 0.222}], "energy_above_that_mixture_meV_per_atom": 61}, "measured": ["Measured at an unlisted temperature: a = 11.526 Å and c = 13.589 Å (Denne and Small, Acta Crystallographica B, 1971; COD 9007523). The relaxed volume is 10.3% smaller. In the measured cell, the relaxed fractional coordinates put every atom but H within 0.09 Å of its measured place, and every H within 0.45 Å. A measured place of H is often rough, above all where it was found with X-rays, which hardly see H and put it too near the atom that it is bonded to.", "Measured: volume 9.65 Å³/atom (diffraction)."], "structure": {"cell": {"a": 11.392, "c": 12.476}, "sites": [["C", "18b", 0.0066, 0.3435, 0], ["C", "18b", 0.0131, 0.1999, 0.3358], ["H", "18b", 0.0921, 0.5154, 0.2653], ["H", "18b", 0.1105, 0.5621, 1.0036], ["H", "18b", 0.1795, 0.4254, 0.2478], ["H", "18b", 0.1788, 0.0413, 0.4045], ["H", "18b", 0.1762, 0.034, 0.2628], ["O", "18b", 0.0911, 0.4269, 0.7094], ["N", "18b", -0.0024, 0.2322, 0.6145]], "relaxed_in": "r²SCAN+rVV10", "before_relaxation": {"source": "a measured one from the Crystallography Open Database", "space_group": "R3c", "cell": {"a": 11.526, "c": 13.589}, "sites": [["C", "18b", 0.0006, 0.3403, 0], ["C", "18b", 0.0179, 0.2078, 0.3391], ["H", "18b", 0.0807, 0.5033, 0.2734], ["H", "18b", 0.087, 0.527, 0.9991], ["H", "18b", 0.1757, 0.4333, 0.2554], ["H", "18b", 0.1847, 0.0403, 0.3934], ["H", "18b", 0.1967, 0.0653, 0.2864], ["O", "18b", 0.0916, 0.4211, 0.7072], ["N", "18b", 0.0013, 0.234, 0.6149]]}}, "notes_on_the_results": {"notes": ["DFT reaches this structure both by itself and after a learned potential has taken the relaxation's first steps. No distortion of lower symmetry was looked for, except any that an order of spins or orbitals brings, so the crystal may be unstable against one.", "Its volume ends 10% smaller and its cell's c ends 8% shorter than in the measured structure from which it began. The calculation leaves out thermal and zero-point expansion.", "The strongest bonds, judged by their lengths, form separate C₂H₅ON groups, and the shortest contact between those is H–O at 1.84 Å. Between atoms other than H it is O–N at 2.85 Å.", "Another structure of this formula, a measured one (COD 7050249) in space group Pnma, made of separate C₂H₃O₂ and C₂H₇N₂ groups, lies 7 meV per atom above the crystal.", "The relaxed crystal is itself among the listed phases, one from the Materials Project, and the Materials Project or the COD lists a sample in its space group.", "No moments survive from a start with parallel spins.", "The band gap is direct, at Γ."]}, "run_times": {"relaxation_and_ground_state": ["The learned potential PET-MAD, first guess at the structure, which DFT may not use (54 atoms): 33 s on 4 vCPUs (AMD EPYC).", "r²SCAN+rVV10 single point, 2 runs (54 atoms, 3×3×3 k-mesh, spin-polarised): 13 to 14 s each on 16 vCPUs (AMD EPYC).", "r²SCAN+rVV10 relaxation, 4 runs (54 atoms): from 15 s (3×3×3 k-mesh, 7 steps) to 20 s (3×3×3 k-mesh, 12 steps) on 16 vCPUs (AMD EPYC), summing to 71 s.", "r²SCAN+rVV10 single point with band energies, 2 runs (54 atoms, 3×3×3 k-mesh): 9 s (bands at 3 k-points) and 12 s (bands at 23 k-points) on 16 vCPUs (AMD EPYC).", "Together these used 34 vCPU-minutes."]}}